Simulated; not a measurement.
{"subject": "Diffusion of one Ir adatom on Ag(111) under 1.5% of biaxial tension", "series": ["Adatoms on Ag(111) under 1.5% of biaxial tension, in which the adatom changes", "Ir adatoms on Ag(111), under strain, in which the biaxial strain changes"], "substrate": "The cell has Ag₆₄ and one adatom, in 11.70 × 11.70 Å at 60°, and is 22.6 Å high. It was cut from the fcc crystal (a = 4.077 Å in r²SCAN+rVV10), with close-packed rows along x, and its lowest 32 atoms are held. The clean slab was relaxed in each semilocal method, also from one random shake, which found nothing lower by over 0.02 eV. No other reconstruction was tried, whatever the real face does.", "method": {"r²SCAN+rVV10": "Plane-wave PAW in the DFT code, with a cutoff of 570 eV (the middle of a smooth one), 3 × 3 k-points centred on Γ, Gaussian smearing of 0.15 eV extrapolated to zero, and a dipole correction. Spin is collinear, with a free moment. Each site and saddle is converged to 0.03 eV/Å on DFT's own forces, and each saddle's DFT curvature along its path is negative or nearly zero, unless a doubt says otherwise. Forces had an SCF tolerance of 1e-6 eV an atom, which is looser than the default. Each energy had the default, and the program's search for lower electronic states.", "PBEsol": "Converged in the same way at its own lattice constant (-0.6%), with a cutoff of 420 eV. r²SCAN+rVV10's points didn't give its barriers, so it had a search of its own, from those paths.", "RPBE": "Converged in the same way at its own lattice constant (+3.3%), with a cutoff of 420 eV. r²SCAN+rVV10's points didn't give its barriers, so it had a search of its own, from those paths.", "search": "The learned potential PET-MAD-S v1.6.0 and then PET-OMat-S v1.0.0, corrected to this case's 40 r²SCAN+rVV10 points, proposed the structures. From 6 unlike places it found 3 sites and traced 2 paths between sites, and 6 exchanges with one surface atom, of which DFT followed the lowest if it came within about 0.6 eV of the hops. Every energy here is DFT's, but which sites a saddle joins, and the stability of each point in other directions, rest on that corrected potential. An exchange that DFT didn't follow can still end far below the adatom's lowest site.", "left_out": "The energies have no zero-point or thermal part, and no spin–orbit coupling. The cell is neutral, and the surface has no defects but those named."}, "known_errors": ["No measurement on a strained, capped, alloyed or partly covered metal was compared. Against 87 measured barriers on flat faces, mostly of metals, r²SCAN+rVV10's median error is 26% (0.08 eV), more often too high than too low, which misses our mark of 20%. Between cases that share an adatom or a substrate and differ by over 0.1 eV, it has the right order in 169 of 186 pairs, with a mean error of 47% of the mean difference. The measurements have errors too, and those of different laboratories sometimes differ severalfold. On the 67 that all three have, the median errors are 25% in r²SCAN+rVV10, 26% in PBEsol and 19% in RPBE.", "Against 26 measured adsorption energies of metal atoms, nearly all on metals, r²SCAN+rVV10's median error is 26% (0.53 eV; always guessing the measured median gives 15%), and it binds too strongly in 21. That misses our mark of 10%.", "A harder search from other starts, begun on another potential, was made for 24 random cases of this sort. It changed none of 31 barriers by over 0.03 eV, and 2 more had a value in only one of the searches. Rearranged structures are only met by chance, and it met one over 0.1 eV below the usual search's lowest in 1 of those cases. In one its lowest site was 1.6 eV (20%) higher.", "In 15 random cases on flat metals, two more layers with a finer k-mesh and more vacuum changed barriers by a mean of 0.01 eV (2% of their mean size) and at most 0.03 eV, and adsorption energies by a mean of 0.04 eV (1% or less of their mean size) and at most 0.14 eV. In 1 case the larger cell gave no barrier. In one more the two cells' lowest sites were unlike structures, 2.8 eV apart.", "In 11 random cases on flat metals, a wider cell changed barriers by a mean of 0.01 eV (3% of their mean size) and at most 0.07 eV, and adsorption energies by a mean of 0.04 eV (1% of their mean size) and at most 0.11 eV. In one more the two cells' lowest sites were unlike structures, 1.1 eV apart."], "meanings": "An adsorption energy is from the clean slab and the free atom, and is negative where the atom binds. A barrier for hopping is the highest saddle on the lowest route that was found from the adatom's lowest site to a copy of it, less that site's energy. A structure counts as rearranged, and not as a site, if an atom of the slab has left its place, or if the adatom lies over 2 Å below where it would touch the slab from above (by covalent radii). In an exchange the adatom takes a surface atom's place, and that atom becomes the adatom. Its barrier also counts from the lowest site.", "doubts": ["Some of these results are doubtful; see the notes after them."], "energies_eV": {"barrier for hopping, in the easiest direction": {"r²SCAN+rVV10": 0.038, "PBEsol": 0.064, "RPBE": 0.064}, "barrier for exchange with a surface atom": {"RPBE": 0.58}, "adsorption energy": {"r²SCAN+rVV10": -3.328, "PBEsol": -3.903, "RPBE": -2.675}}, "agreement_between_methods": ["The barrier for hopping spans 0.026 eV among these 3 methods, or 47% of their mean size.", "The adsorption energy spans 1.228 eV among these 3 methods, or 37% of their mean size.", "They agree on the sign of each energy that more than one of them gives."], "rates_per_second": {"about": "At 25, 100, 250 and 400 °C, for crossing one copy of that saddle from the site that its barrier counts from, by transition-state theory with no tunnelling or recrossing. Every method takes r²SCAN+rVV10's prefactors, which treat the adatom alone, on a held slab, as a quantum harmonic oscillator. The prefactors haven't been checked against measurements, and an error of 0.1 eV in a barrier changes a rate 49-fold at 25 °C and 5.6-fold at 400 °C.", "hopping, in the easiest direction": {"prefactor": "1.6e12, 1.6e12, 1.6e12, 1.6e12 (from vibrations of 2.1, 2.1 and 3.3 THz at the site, and 2.7 and 3.3 THz across the saddle)", "note": "The barrier is under 3 kT from 25 °C in r²SCAN+rVV10, PBEsol and RPBE. The motion is then no longer by separate hops, and the rate is only a scale.", "r²SCAN+rVV10": "3.7e11, 4.9e11, 6.9e11, 8.4e11", "PBEsol": "1.3e11, 2.2e11, 3.9e11, 5.3e11", "RPBE": "1.3e11, 2.2e11, 3.9e11, 5.3e11", "fastest_over_slowest": "2.8, 2.2, 1.8, 1.6"}, "exchange with a surface atom": {"prefactor": "1.6e12, 1.6e12, 1.6e12, 1.6e12 (assumed to be that for hopping in the easiest direction, so these rates may be tenfold off or more)", "RPBE": "2.5e2, 2.4e4, 4.2e6, 7.3e7"}}, "routes_in_r²SCAN+rVV10": {"barrier for hopping, in the easiest direction": "Routes of this height span the whole plane. On the corrected potential one of them has 4 moves, of 0.9, 0.8, 0.8 and 0.9 Å, and advances by (1.5, 2.5) Å."}, "sites_and_saddles_in_r²SCAN+rVV10": {"lowest site": {"place": "an fcc hollow (above no atom of the second layer)", "nearest_neighbours_A": "3 Ag at 2.62", "height_over_the_clean_slab's_outermost_atom_A": 1.89, "most_displaced_atom_of_the_slab": "Ag, by 0.12 Å", "adatom's_Bader_charge_e": -0.25, "adatom's_Hirshfeld_moment_muB": 1.68, "cell's_moment_muB": 1.79, "change_in_the_work_function_eV": 0.02, "atoms_around_the_adatom_A": "Ir 0.00 0.00 0.00; Ag 0.00 1.81 -1.90; Ag 1.56 -0.91 -1.90; Ag -1.57 -0.90 -1.90; Ag 2.91 1.68 -1.86; Ag -2.91 1.68 -1.86; Ag 0.00 -3.36 -1.86"}, "saddle of the hop": {"energy_over_the_lowest_site_eV": 0.038, "place": "0.2 Å from a bridge", "nearest_neighbours_A": "2 Ag at 2.58, 1 Ag at 2.79, 1 Ag at 3.08", "height_over_the_clean_slab's_outermost_atom_A": 1.83, "most_displaced_atom_of_the_slab": "Ag, by 0.25 Å", "adatom's_Bader_charge_e": -0.27, "adatom's_Hirshfeld_moment_muB": 1.62, "cell's_moment_muB": 1.72, "change_in_the_work_function_eV": 0.04, "adatom's_rough_share_of_the_motion_along_the_path": 0.77, "atoms_around_the_adatom_A": "Ir 0.00 0.00 0.00; Ag -0.64 1.59 -1.92; Ag 1.05 -1.35 -1.92; Ag -1.91 -1.10 -1.70; Ag 2.23 1.29 -1.68; Ag -3.50 1.39 -1.83; Ag -0.55 -3.73 -1.83"}, "other site 1": {"energy_over_the_lowest_site_eV": 0.009, "place": "an hcp hollow (above an atom of the second layer)", "nearest_neighbours_A": "3 Ag at 2.62", "height_over_the_clean_slab's_outermost_atom_A": 1.9, "most_displaced_atom_of_the_slab": "Ag, by 0.12 Å", "adatom's_Bader_charge_e": -0.25, "adatom's_Hirshfeld_moment_muB": 1.7, "cell's_moment_muB": 1.83, "change_in_the_work_function_eV": 0.02, "atoms_around_the_adatom_A": "Ir 0.00 0.00 0.00; Ag 1.57 0.90 -1.90; Ag 0.00 -1.81 -1.90; Ag -1.57 0.90 -1.90; Ag 2.91 -1.68 -1.87; Ag 0.00 3.37 -1.87; Ag -2.92 -1.68 -1.87; Ag 0.00 0.00 -4.19"}, "other site 2": {"energy_over_the_lowest_site_eV": 0.029, "place": "a bridge", "nearest_neighbours_A": "2 Ag at 2.57, 1 Ag at 2.84, 1 Ag at 2.94", "height_over_the_clean_slab's_outermost_atom_A": 1.81, "most_displaced_atom_of_the_slab": "Ag, by 0.27 Å", "adatom's_Bader_charge_e": -0.27, "adatom's_Hirshfeld_moment_muB": 1.6, "cell's_moment_muB": 1.72, "change_in_the_work_function_eV": 0.04, "atoms_around_the_adatom_A": "Ir 0.00 0.00 0.00; Ag 0.78 -1.53 -1.91; Ag -0.93 1.45 -1.91; Ag 2.00 1.16 -1.65; Ag -2.11 -1.22 -1.66; Ag 0.65 0.37 -4.11"}}, "in_the_other_searches": {"PBEsol": {"lowest site": {"place": "a bridge", "nearest_neighbours_A": "2 Ag at 2.52, 1 Ag at 2.77, 1 Ag at 2.84", "size_of_the_adatom's_moment_muB": 0.56}, "saddle of the easiest hop": {"place": "0.2 Å from an hcp hollow (above an atom of the second layer)", "nearest_neighbours_A": "2 Ag at 2.54, 1 Ag at 2.60", "size_of_the_adatom's_moment_muB": 0.83}}, "RPBE": {"lowest site": {"place": "a bridge", "nearest_neighbours_A": "2 Ag at 2.60, 1 Ag at 2.84, 1 Ag at 2.87", "size_of_the_adatom's_moment_muB": 0.96}, "saddle of the easiest hop": {"place": "0.2 Å from an hcp hollow (above an atom of the second layer)", "nearest_neighbours_A": "2 Ag at 2.62, 1 Ag at 2.68", "size_of_the_adatom's_moment_muB": 1.17}}}, "clean_surface": {"work_function_eV": {"r²SCAN+rVV10": 4.48, "PBEsol": 4.55, "RPBE": 4.19}, "top_layer's_d_band_centre_from_the_Fermi_level_eV": {"r²SCAN+rVV10": {"Ag": -4.4}}}, "free_atom": {"moment_muB": {"r²SCAN+rVV10": 3.0, "PBEsol": 3.0, "RPBE": 3.0}}, "notes_on_the_results": {"doubts": ["At the saddle of the hop the curvature along the estimated path is +0.18 eV/Å² in r²SCAN+rVV10, so it may be a shallow dip beside a slightly higher saddle.", "The methods give the adatom unlike spins at its lowest site, with 1.7 μB in r²SCAN+rVV10, 0.6 μB in PBEsol and 1.0 μB in RPBE."]}, "run_times": ["r²SCAN+rVV10 relaxation of a bulk metal in the DFT code (1 atoms): 8 s on 8 vCPUs (AMD EPYC).", "r²SCAN+rVV10 relaxation of a clean slab (64 atoms): 350 s on 16 vCPUs (AMD EPYC).", "search for sites and paths on the learned potential PET-MAD-S v1.6.0 (65 atoms): 229 s on 8 vCPUs (AMD EPYC).", "r²SCAN+rVV10 single points that steer the search in the DFT code, 5 runs (65 atoms): 20 to 29 s each on one H100.", "search for sites and paths on the learned potential PET-OMat-S v1.0.0, corrected to the DFT points so far, 11 runs (65 atoms): 90 to 367 s each on 8 vCPUs (AMD EPYC, Intel Xeon).", "r²SCAN+rVV10 points that settle a minimum, and its search for lower states, in the DFT code, 3 runs (65 atoms): 48 to 49 s each on one H100.", "r²SCAN+rVV10 points that settle a saddle, and its search for lower states, in the DFT code, 3 runs (65 atoms): 56 to 986 s each on one H100.", "r²SCAN+rVV10 single point of a clean slab, with the search for lower states, in the DFT code (64 atoms): 27 s on one H100.", "r²SCAN+rVV10 states of a free atom in the DFT code (1 atoms): 242 s on 8 vCPUs (AMD EPYC).", "r²SCAN+rVV10 single points for the adatom's vibrations in the DFT code, 2 runs (65 atoms): 66 to 108 s each on one H100.", "PBEsol relaxation of a bulk metal in the DFT code (1 atoms): 8 s on 8 vCPUs (AMD EPYC).", "PBEsol relaxation of a clean slab, 2 runs (64 atoms): 33 to 220 s each on 16 vCPUs (AMD EPYC, AMD EPYC 9755).", "PBEsol single point of a clean slab, with the search for lower states, in the DFT code (64 atoms): 341 s on 16 vCPUs (AMD EPYC 9755).", "PBEsol states of a free atom in the DFT code (1 atoms): 30 s on 8 vCPUs (AMD EPYC).", "PBEsol points that settle a minimum, and its search for lower states, in the DFT code, 3 runs (65 atoms): 31 to 41 s each on one H100.", "PBEsol points that settle a saddle, and its search for lower states, in the DFT code, 2 runs (65 atoms): 39 s each on one H100.", "PBEsol single points that steer the search in the DFT code, 3 runs (65 atoms): 10 to 23 s each on one H100.", "RPBE relaxation of a bulk metal in the DFT code (1 atoms): 8 s on 8 vCPUs (AMD EPYC).", "RPBE relaxation of a clean slab, 2 runs (64 atoms): 32 to 329 s each on 16 vCPUs (AMD EPYC, Intel Xeon 6975P-C).", "RPBE single point of a clean slab, with the search for lower states, in the DFT code (64 atoms): 416 s on 16 vCPUs (Intel Xeon).", "RPBE states of a free atom in the DFT code (1 atoms): 49 s on 8 vCPUs (AMD EPYC).", "RPBE points that settle a minimum, and its search for lower states, in the DFT code, 5 runs (65 atoms): 26 to 32 s each on one H100.", "RPBE points that settle a saddle, and its search for lower states, in the DFT code, 4 runs (65 atoms): 36 to 42 s each on one H100.", "RPBE single points that steer the search in the DFT code, 4 runs (65 atoms): 13 to 28 s each on one H100."]}